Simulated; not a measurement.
{"formula": "CuFe2(PO4)3", "space_group": "C2/c", "property": "orbital make-up of the electronic states", "method": {"name": "r²SCAN+U (U = 3 eV on Cu and 2.5 eV on Fe), with Löwdin's projections of the states", "program": "our DFT code", "known_error": "In our tests on eleven compounds of Cr to Ni, VASP's U, which acts on other orbitals than our DFT code's, gave the d states 1 to 9 points more of the valence edge, in one made the lowest empty state another band's, and moved the d states' centre up by up to 0.4 eV and the anion's p down by up to 0.6 in the five where those were compared, while another choice of orbitals often changes a share by 10 to 60% of itself."}, "notes": ["Our DFT code projects the states on free atoms' orbitals, made orthogonal by Löwdin's method, and our own script averages over energy, so counts and shares are approximate.", "A shell's centre is the mean energy of the middle 80% of its filled states, over all its element's atoms, and its marks are the means around their 10% and 90% points. Its count includes its share of the bonds, so a formally empty shell has one too.", "What a shell has below the lowest energy that is counted, as in the 2s bands of N, O and F, is left out, so its count can be short.", "Energies are from the Fermi level, and states are counted down to −12 eV. A shell may have gaps between its marks, so its centre is a mean and needn't be a level. Weight in a distant band can pull a mark far out, and the centre too.", "The U lowers the filled states of the shell that it acts on and raises the empty ones, so these figures depend on its size.", "Densities of states are of both spins, and are converged to about 5%, except beside narrow peaks and in dips. Those at the Fermi level are averaged over about 0.1 eV, so beside a steep edge they take in its tail.", "The rest of the states lies in shells that aren't named, such as most elements' outer s, or in no orbital, as between the atoms. Most metals' empty p shells aren't projected on, so their neighbours' counts and shares take in part of that weight.", "The remaining notes are on the crystal's structure and ground state.", "r²SCAN+U can choose the wrong magnetic order, or give one to a crystal that really has none.", "With a U, an order of the d orbitals can distort a crystal far more than it really does."], "caution": "The crystal's structure or ground state is in some doubt; see the notes after the results.", "values": {"filled_shells": {"Cu 3d": {"electrons_per_atom": 9.1, "centre_eV": -3.54, "lower_mark_eV": -5.6, "upper_mark_eV": -1.7}, "Fe 3d": {"electrons_per_atom": 5.6, "centre_eV": -5.8, "lower_mark_eV": -7.8, "upper_mark_eV": -1.9}, "P 3p": {"electrons_per_atom": 1.0, "centre_eV": -5.14, "lower_mark_eV": -7.2, "upper_mark_eV": -2.4}, "O 2p": {"electrons_per_atom": 5.1, "centre_eV": -2.99, "lower_mark_eV": -7.0, "upper_mark_eV": -0.5}}, "states_at_the_fermi_level_per_eV_per_atom": 0.26, "mean_states_per_eV_per_atom_in_ranges_from_the_fermi_level": {"−1.5 to 0 eV": 0.74, "−0.3 to 0 eV": 0.52, "0 to 0.3 eV": 0.16, "0 to 1.5 eV": 0.037}, "shares_at_the_fermi_level_percent": {"O 2p": 88, "Fe 3d": 7, "Cu 3d": 3, "the rest": 2}, "states_at_the_fermi_level_per_eV_per_atom_of_its_element": {"Cu 3d": 0.12, "Fe 3d": 0.16, "P 3p": 0.006, "O 2p": 0.34}}, "structure": {"cell": {"a": 14.239, "b": 8.524, "c": 8.719, "beta": 125.34}, "sites": [["Cu", "4c", 0.25, 0.25, 0], ["Fe", "8f", 0.1068, 0.2484, 0.1469], ["P", "4e", 0, 0.9539, 0.25], ["P", "8f", 0.15, 0.4049, 0.5357], ["O", "8f", 0.035, 0.3582, 0.4984], ["O", "8f", 0.0558, 0.0535, 0.179], ["O", "8f", 0.0961, 0.1504, 0.9114], ["O", "8f", 0.1608, 0.3531, 0.3809], ["O", "8f", 0.1713, 0.4156, 0.0573], ["O", "8f", 0.236, 0.3283, 0.7291]], "relaxed_in": "r²SCAN+U (U = 3 eV on Cu and 2.5 eV on Fe)", "starting_structure": "a calculated one from the Materials Project"}, "ground_state": {"method": "r²SCAN+U", "program": "our DFT code", "energy_above_hull_meV_per_atom": 82, "magnetic_order": "ferrimagnetic"}, "notes_on_the_results": {"notes": ["Within 1.5 eV of the Fermi level the density of states, per eV and atom and averaged over about 0.1 eV, is highest (1.20) at −0.55 eV. It stays above half of that from −0.88 to −0.18 eV. Within 1.5 eV of the Fermi level it is lowest (0.000) at +1.05 eV.", "The remaining notes are on the crystal's structure and ground state.", "The crystal's relaxation began in space group R-3c with 36 atoms in the primitive cell, and didn't keep that symmetry.", "The electrons with a U may settle in several states, and this is the lowest that a search found in this cell.", "The ground state's Fermi level lies about 0.4 eV below a gap of about 1.4 eV, with 2 holes between them for every 36 atoms.", "The crystal comes out as a metal with its U, which suits insulators: a U favours moments, and an order of charges or orbitals that would open a gap can be missed."]}, "run_times": {"this_property": ["Our DFT code, r²SCAN+U single point with density of states (36 atoms, 6×6×6 k-mesh, 11×11×11 k-mesh for the density of states, spin-polarised): 5.8 min on 16 vCPUs (AMD EPYC)."]}}